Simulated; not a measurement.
{"formula": "In3O3N", "space_group": "Ima2", "property": "Bader charges", "method": {"name": "r²SCAN, with Bader's analysis of the density", "program": "our DFT code", "known_error": "In our tests on over 100 crystals, our DFT code's and VASP's mean charges of an element differed by 0.01 e in the median, and by about 0.3 e at most, in perchlorates, where our DFT code's match a calculation with all the electrons."}, "notes": ["Sites are numbered by element in the order of the structure's list, and are given only where an element's atoms differ by 0.05 e or more.", "A Bader charge is not an oxidation state: in a salt it's usually smaller, and in an alloy it also counts how the atoms share the space.", "Our own script averages the atoms' charges, and gives any maximum of the density on a bond between two like atoms of a non-metal or metalloid to those atoms.", "Electrons between the atoms, as in an electride, count as an atom's unless the density has a maximum there."], "caution": "The crystal's structure or ground state is in some doubt; see the notes after the results.", "structure": {"cell": {"a": 6.48, "b": 9.129, "c": 6.505}, "sites": [["In", "4a", 0, 0, 0], ["In", "4b", 0.25, 0.1161, 0.4782], ["In", "4b", 0.25, 0.7467, 0.7425], ["O", "4b", 0.25, 0.5125, 0.2551], ["O", "8c", 0.0137, 0.7458, 0.489], ["N", "4b", 0.25, 0.5135, 0.7159]], "relaxed_in": "r²SCAN", "starting_structure": "a calculated one from the Materials Project"}, "values": {"mean_charges_e": {"In": 1.82, "O": -1.31, "N": -1.55}, "charges_of_unlike_sites_e": {"In1": 1.83, "In2": 1.77, "In3": 1.87}, "mean_basin_volumes_Å3": {"In": 13.2, "O": 14.1, "N": 14.4}}, "ground_state": {"method": "r²SCAN", "program": "our DFT code", "energy_above_hull_meV_per_atom": 63, "magnetic_order": "none"}, "notes_on_the_results": {"notes": ["The remaining notes are on the crystal's structure and ground state.", "Another structure of this formula, one from the Materials Project in space group R-3m, lies 22 meV per atom below the crystal.", "The ground state's bands, in r²SCAN, touch or overlap only slightly, and that functional can close a real gap."]}, "run_times": {"this_property": ["Our DFT code, r²SCAN single point with Bader charges (14 atoms, 8×8×8 k-mesh): 11 s on 16 vCPUs (AMD EPYC)."]}}